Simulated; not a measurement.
{"formula": "TlCoGaO4", "space_group": "Imma", "property": "effective masses", "method": {"name": "r²SCAN+U without spin–orbit coupling or phonons, as the bare bands' conductivity masses, averaged over each edge's carriers at 300 K", "program": "The DFT code and BoltzTraP2 26.3.1", "known_error": "We have no test on magnets, whose masses depend strongly on the functional and the U."}, "notes": ["A carrier's mass is the harmonic mean over directions.", "The distance to the next band is the least at one k-point, among the states within 0.1 eV of the edge.", "The moments are held in their order, which a real crystal may have lost at 300 K. Another order, even of nearly the same energy, can halve or double a heavy mass.", "Values are capped at 50 mₑ. A heavier mass is only rough, and the interpolation's noise can make it far too light.", "These masses can depend strongly on the U, and with the same U two codes differed by a quarter in one of our tests. Real carriers in such a crystal may hop as small polarons, which are left out.", "The remaining notes are on the crystal's structure and ground state.", "In our tests on oxides, the gap in r²SCAN with a U missed measured ones by 0.5 eV on average, and was about as often too wide as too narrow.", "r²SCAN+U can choose the wrong magnetic order, or give one to a crystal that really has none."], "caution": "Some of these results are doubtful; see the notes after them.", "values": {"electron_mass_mₑ": 0.21, "electron_masses_by_direction_mₑ": {"along c": 0.2, "along a": 0.2, "along b": 0.23}, "electron_density_of_states_mass_mₑ": 0.2, "effective_density_of_conduction_states_at_300_K_per_cm3": 2.3e+18, "distance_to_the_next_conduction_band_of_its_spin_eV": 2.41, "hole_mass_mₑ": 2.9, "hole_masses_by_direction_mₑ": {"along a": 1.2, "along b": 5.6, "along c": "over 50"}, "hole_density_of_states_mass_mₑ": 5.2, "effective_density_of_valence_states_at_300_K_per_cm3": 3e+20, "distance_to_the_next_valence_band_of_its_spin_eV": 0.0}, "structure": {"cell": {"a": 6.14, "b": 6.269, "c": 8.724}, "sites": [["Tl", "4a", 0, 0, 0], ["Co", "4c", 0.25, 0.25, 0.25], ["Ga", "4e", 0, 0.25, 0.6279], ["O", "8h", 0, 0.0057, 0.2567], ["O", "8i", 0.2389, 0.25, 0.4931]], "relaxed_in": "r²SCAN+U (U = 2.3 eV on Co)", "starting_structure": "a calculated one from the Alexandria database"}, "ground_state": {"method": "r²SCAN+U", "program": "dft", "energy_above_hull_meV_per_atom": 114, "magnetic_order": "antiferromagnetic"}, "notes_on_the_results": {"notes": ["Holes: 1.17 mₑ along a, 5.59 along b and 65 along c, with a harmonic mean of 2.86. Their density-of-states mass, with all bands and valleys, is 5.21 mₑ. At the edge's own wavevector, the next band of its spin lies 0.04 eV lower. Among the states within 0.1 eV of the edge, that vertical distance falls to zero.", "The gap of these bands, 0.62 eV, is well under HSE06's, 1.38, but HSE06 can overstate the gaps of such compounds, so either may be the nearer.", "The magnetic cell is twice as large as the crystal's primitive cell. That folds the bands, so the next band can be the same one, brought from another wavevector."]}, "run_times": {"this_property": ["r²SCAN+U single point with band energies, 6 runs (28 atoms, 108 k-points, spin-polarised): from 42 s (bands at 247 k-points) to 99 s (bands at 187 k-points) on 16 vCPUs, summing to 7.0 min.", "BoltzTraP2, band interpolation and Boltzmann transport (28 atoms, 16 bands, 525 irreducible k-points): 12 s on 4 vCPUs (AMD EPYC).", "Together these used 1.9 vCPU-hours."]}}